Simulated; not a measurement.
{"formula": "Na3SbO3", "space_group": "I-43m", "property": "point defect", "of": {"defect": "F on O's site"}, "method": {"name": "r²SCAN supercell at one k-point, searched from several starting structures in PBEsol, relaxed in VASP, given its energies by single points in our DFT code, corrected for its size, and set against HSE06's band edges", "program": "VASP 6.6.1 for the supercells' structures, with our DFT code for their energies, our DFT code for the band edges and the permittivity, and pydefect 0.10.1 for the correction", "known_error": "Twenty donors' levels were 0.15 eV from measured ones on average, but the seven deeper than 0.1 eV were 0.4 off and the worst 1.4; formation energies were 0.5 eV off for Schottky and Frenkel pairs, nearly all in halides, and a like calculation of neutral oxygen vacancies was 0.8 eV off. All those tests but the oxygen vacancies' had VASP's energies for the supercells, and not our DFT code's. The cells weren't relaxed again in our DFT code, which would usually change the energies only slightly. A capture's relaxation and emission peak are more sensitive to that."}, "notes": ["Charges from +1 to −1 were calculated, in a supercell of 56 atoms whose images lie 9.5 Å apart. There, at one mean-value k-point, away from Γ, VASP relaxed eleven defect structures with PBEsol, and then, with r²SCAN, the best at each charge that the defect held. A relaxation stops, often at its first step in the second functional, once it is predicted to gain under 4 meV more in the first or 8 meV in the second, and that gain is counted. One that runs out of steps may have up to 50 meV left. The size correction (after Kumagai and Oba) uses a static permittivity of 6.5.", "The remaining notes are on the crystal's structure and ground state.", "The gap in r²SCAN is typically 20 to 30% too narrow, by our tests."], "caution": "Some of these results are doubtful; see the notes after them.", "structure": {"cell": {"a": 9.465}, "sites": [["Na", "24g", 0.1216, 0.1216, 0.3972], ["Sb", "8c", 0.3547, 0.3547, 0.3547], ["O", "24g", 0.1304, 0.1304, 0.6486]], "relaxed_in": "r²SCAN", "starting_structure": "a calculated one from the Materials Project"}, "values": {"host_band_gap_eV": 4.08, "stable_charges": [1, 0, -1], "transition_levels": [{"charges": "+1/0", "above_valence_band_eV": 1.92, "below_conduction_band_eV": 2.17}, {"charges": "0/-1", "above_valence_band_eV": 2.86, "below_conduction_band_eV": 1.22}], "formation_energy_with_fermi_level_at_valence_band_top_eV": {"+1": -0.58, "0": 1.34, "-1": 4.2}, "formation_energy_with_fermi_level_in_mid_gap_eV": 1.34, "growth_for_these_energies": {"favours_the_defect": "most", "chemical_potentials_from_elements_at_0_K_eV": {"F": -4.66, "O": -2.73}, "in_equilibrium_with": ["elemental Sb", "solid NaF from the Materials Project"]}, "unpaired_electrons": {"+1": 0, "0": 1, "-1": 0}, "capture_of_a_carrier": {"charge_before": 1, "captures": "electron", "zero_phonon_line_eV": 2.17, "relaxation_energy_eV": 1.1, "mean_phonon_energy_meV": 38, "huang_rhys_factor": 29.2, "classical_barrier_to_nonradiative_capture_eV": 0.26, "emission_peak_if_radiative_eV": 1.07, "emission_width_at_300_K_eV": 0.61}}, "ground_state": {"method": "r²SCAN", "program": "our DFT code", "energy_above_hull_meV_per_atom": 0, "magnetic_order": "none"}, "notes_on_the_results": {"notes": ["Aligned by the mean electrostatic potential, HSE06's valence-band top lies 0.44 eV below r²SCAN's, and its conduction-band bottom 0.24 eV above r²SCAN's, whose gap is 3.40 eV with the supercell's settings. These values leave out spin–orbit coupling, which narrows the ground state's gap by 0.05 eV. Unless it is said below, a deep level stays put while those edges move, so its depth changes by that edge's shift.", "The formation energies and levels are from single points in our DFT code with r²SCAN, at the same k-point, on the structures that VASP relaxed: the perfect cell's and the defect's at charges of +1, 0 and −1. The elements' energies are our DFT code's too, as the chemical potentials are. The structures, the spins, the orbitals that decide which states count and the relaxation that follows a capture are VASP's. So are r²SCAN's own gap and band edges above, and the energy by which the perfect crystal traps a carrier, which therefore compares only roughly with the energies here.", "At a charge of +1, it has 1 Sb at 2.20 Å and 5 Na at 2.42 to 2.50 Å, where O had 1 Sb at 1.96 Å and 5 Na at 2.38 to 2.43 Å. At a charge of 0, with one unpaired electron and 47% of the atoms' spin on one Sb, it has 5 Na at 2.19 to 2.31 Å, where O had 1 Sb at 1.96 Å and 5 Na at 2.38 to 2.43 Å (of which 1 Sb is now 2.90 Å away), and lies 0.4 Å off the site. At a charge of −1, it has 5 Na at 2.16 to 2.27 Å, where O had 1 Sb at 1.96 Å and 5 Na at 2.38 to 2.43 Å (of which 1 Sb is now 3.26 Å away), and lies 0.6 Å off the site, and one Sb atom has moved 0.7 Å away from the defect's site.", "At a charge of +1 the defect can capture an electron from the conduction-band bottom, which frees 2.17 eV. The atoms then move, by 4.7 amu^½ Å in mass-weighted distance, and give 1.10 eV to phonons, so the emission peaks at 1.07 eV. Of that relaxation, 0.27 eV is the correction for the cell's size, mostly for the ions' polarisation beyond it. The motion and its forces are only those within the cell. By the forces that set off that motion, the phonons' mean energy is 38 meV, and so the Huang–Rhys factor is 29. That makes the band 0.48 eV wide at half its height in the cold, and 0.61 eV at 300 K. The two states' parabolas cross 0.26 eV up, which is the classical barrier to capture without light. Any error in HSE06's gap passes into these energies. Stiff modes rule the phonons' mean energy, so the Huang–Rhys factor is a lower bound. The electron is taken from its band's edge, though by this method it first traps itself in this crystal, by perhaps 0.51 eV, which would lower the zero-phonon line by as much. In our tests in GaN, this method's emission peaks were 0.15 to 0.9 eV too low.", "F₂ and O₂ are taken as no richer than at 1000 K and 1 bar, and all else is at 0 K. With the Fermi level less than 0.58 eV above the valence-band top its energy is below zero, so it would form until it had pushed the Fermi level back.", "Only the nearest neighbours are listed, so longer bonds may be left out. HSE06 often makes so wide a gap too narrow, by a few tenths of an eV or, in the widest, by over 2 eV, so levels may lie further from one edge or both than is given, and one just inside the true gap may be missed. The edges' error also passes into the formation energies of charged states, and of those with a shallow or localised carrier."]}, "run_times": {"this_property": ["Our DFT code, HSE06 single point with band energies (28 atoms, 3×3×3 k-mesh, bands at 2 k-points): 69 s on 16 vCPUs (AMD EPYC).", "Our DFT code, r²SCAN single point with band energies (28 atoms, 4×4×4 k-mesh, bands at 4 k-points): 17 s on 4 vCPUs (AMD EPYC).", "Our DFT code, r²SCAN DFPT Γ-point phonons, permittivity and Born charges with their ground state (28 atoms, 3×3×3 k-mesh, further k-points of its own for the field's response): 50 s on 16 vCPUs (AMD EPYC).", "pydefect, finite-size charge corrections, 11 runs: 2 to 3 s each on 4 vCPUs (AMD EPYC), summing to 26 s.", "Our DFT code, r²SCAN single point, 4 runs (56 atoms, 1 k-point): from 13 s to 45 s (spin-polarised) on 4 vCPUs (Intel Xeon), summing to 93 s.", "Its runs, timed or not, include those on the perfect crystal, and any on an element, but not those behind its hull of competing phases."]}}